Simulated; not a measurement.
{"formula": "Ba5Nb2O9(O2)", "space_group": "C2/c", "property": "electronic permittivity and Born charges", "method": {"name": "HSE06 perturbation theory, with the ions held, on the structure from r²SCAN", "program": "dft", "known_error": "In our tests of HSE06 on 19 crystals without moments, the electronic permittivity was typically 2% from the measured one, and at worst 35% too low."}, "notes": ["The indices and the reflectance, at normal incidence, hold well below the gap and above the vibrations, and the polarisability is by Clausius and Mossotti's relation. A single permittivity is a mean over directions, and the single index and the reflectance follow from the mean electronic permittivity. The principal indices are listed lowest first, and the birefringence is their spread.", "Tensors have x along a and y in the plane of a and b, and a Born tensor is that of the atom at its site's listed position, with a row for each direction of the field. An element's sites are numbered in the structure's order.", "The structure's stability wasn't tested in HSE06.", "The remaining notes are on the crystal's structure and ground state.", "In a wide-gap oxide of Ti, V, Nb, Ta, Mo or W, the gap in r²SCAN is typically 0 to 15% below the measured edge of absorption, by our tests."], "structure": {"cell": {"a": 6.077, "b": 10.46, "c": 18.371, "beta": 91.43}, "sites": [["Ba", "4e", 0, 0.163, 0.25], ["Ba", "8f", 0.0027, 0.4992, 0.3608], ["Ba", "8f", 0.0112, 0.1641, 0.4774], ["Nb", "8f", 0.0063, 0.1672, 0.6699], ["O", "4e", 0, 0.6853, 0.25], ["O", "8f", 0.027, 0.0064, 0.6235], ["O", "8f", 0.1056, 0.4635, 0.5009], ["O", "8f", 0.208, 0.2436, 0.8928], ["O", "8f", 0.2201, 0.0964, 0.7572], ["O", "8f", 0.2413, 0.2563, 0.3722]], "relaxed_in": "r²SCAN", "starting_structure": "a calculated one from the Alexandria database"}, "values": {"electronic_permittivity": 3.83, "refractive_index": 1.96, "principal_refractive_indices": [1.94, 1.956, 1.976], "birefringence": 0.036, "reflectance_below_the_gap": 0.105, "electronic_polarisability_Å3_per_formula_unit": 33.8, "electronic_permittivity_tensor": [[3.83, 0, 0.01], [0, 3.76, 0], [0.01, 0, 3.9]], "born_charges_e": [{"site": "Ba1", "mean": 2.71, "tensor": [[2.93, 0, 0.31], [0, 3.04, 0], [0.13, 0, 2.16]]}, {"site": "Ba2", "mean": 2.77, "tensor": [[2.75, -0.07, 0.09], [-0.08, 2.65, 0.02], [0.01, 0.02, 2.92]]}, {"site": "Ba3", "mean": 3.11, "tensor": [[2.92, -0.18, 0.01], [-0.18, 2.73, 0.02], [0.09, 0, 3.68]]}, {"site": "Nb", "mean": 5.36, "tensor": [[5.15, 0.06, -0.16], [0.06, 5.19, -0.06], [-0.13, -0.05, 5.75]]}, {"site": "O1", "mean": -2.48, "tensor": [[-1.64, 0, 0.11], [0, -2.97, 0], [0.08, 0, -2.84]]}, {"site": "O2", "mean": -2.45, "tensor": [[-1.59, 0.1, 0.08], [0.15, -3.44, -1.06], [0.06, -1.06, -2.34]]}, {"site": "O3", "mean": -1.46, "tensor": [[-1.36, 0.16, 0.02], [0.16, -1.21, -0.01], [-0.02, 0.02, -1.81]]}, {"site": "O4", "mean": -2.47, "tensor": [[-2.75, -0.79, -1.13], [-0.8, -1.96, -0.69], [-1.04, -0.63, -2.69]]}, {"site": "O5", "mean": -2.5, "tensor": [[-2.67, 0.57, 0.05], [0.57, -1.96, 0.03], [0.08, 0, -2.86]]}, {"site": "O6", "mean": -2.48, "tensor": [[-3.1, -0.78, 0.83], [-0.84, -2.04, 0.43], [0.83, 0.45, -2.31]]}]}, "ground_state": {"method": "r²SCAN", "program": "dft", "energy_above_hull_meV_per_atom": 0, "magnetic_order": "none"}, "run_times": {"this_property": ["HSE06 single point (36 atoms, 9 k-points): 13 s on 16 vCPUs (AMD EPYC).", "HSE06 DFPT permittivity and Born charges with their ground state (36 atoms, 9 k-points, further k-points of its own for the field's response): 86 s on 32 vCPUs (Intel Xeon).", "Together these used 49 vCPU-minutes."]}}